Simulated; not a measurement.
{"formula": "Mg2PtCu", "space_group": "P4/mmm", "property": "Bader charges", "method": {"name": "r²SCAN, with Bader's analysis of the density", "program": "our DFT code", "known_error": "In our tests on over 100 crystals, our DFT code's and VASP's mean charges of an element differed by 0.01 e in the median, and by about 0.3 e at most, in perchlorates, where our DFT code's match a calculation with all the electrons."}, "notes": ["A Bader charge is not an oxidation state: in a salt it's usually smaller, and in an alloy it also counts how the atoms share the space.", "Our own script averages the atoms' charges, and gives any maximum of the density on a bond between two like atoms of a non-metal or metalloid to those atoms.", "Electrons between the atoms, as in an electride, count as an atom's unless the density has a maximum there.", "The values leave out spin–orbit coupling."], "values": {"mean_charges_e": {"Mg": 1.6, "Pt": -2.15, "Cu": -1.04}, "mean_basin_volumes_Å3": {"Mg": 5.4, "Pt": 29.5, "Cu": 21.1}}, "structure": {"cell": {"a": 4.51, "c": 3.018}, "sites": [["Mg", "2e", 0, 0.5, 0.5], ["Pt", "1a", 0, 0, 0], ["Cu", "1c", 0.5, 0.5, 0]], "relaxed_in": "r²SCAN", "starting_structure": "a calculated one from the Alexandria database"}, "ground_state": {"method": "r²SCAN", "program": "our DFT code", "energy_above_hull_meV_per_atom": 62, "magnetic_order": "none"}, "notes_on_the_results": {"notes": ["The remaining notes are on the crystal's structure and ground state.", "The crystal's relaxation began in space group Pmm2 with 4 atoms in the primitive cell, and ended within 0.03 Å of the higher symmetry of space group P4/mmm.", "Another structure of this formula, one built by analogy with a form of Mg₂PtAg, in space group Fm-3m, lies 34 meV per atom below the crystal."]}, "run_times": {"this_property": ["Our DFT code, r²SCAN single point with Bader charges (4 atoms, 3,388 k-points): 59 s on 4 vCPUs (Intel Xeon)."]}}